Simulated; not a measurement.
{"material": "amorphous Si₇₀N₃₀ at 2.268 g/cm³", "family": "covalent amorphous films", "design": {"base": "Si", "second": "N", "second_percent": 30, "third": null, "third_percent": 0, "fourth": null, "fourth_percent": 0, "packing": 87}, "nominal_atomic_percent": {"N": 30.0, "Si": 70.0}, "method": "One cell of this glass, which learned potentials quenched from the melt and DFT then relaxed. One cell's values scatter about the glass's. Springs hindered gas molecules from forming while it was hot, and where there is Si they also hinder any O from bonding to C or H. The density is an input. So fast a quench leaves far more dangling bonds than a real film has, and the composition may really crystallise or unmix. VASP then calculated the cells in r²SCAN+rVV10 at one k-point, without spin. A cell counts as relaxed if no force is over 0.15 eV/Å. A learned potential proposes how the ions follow a strain or a field, and directions in which it slides are pinned. That can leave one cell's modulus a fifth too high. The moduli are Voigt's averages, an upper bound. Neighbours are counted within 0.4 Å of the sum of their covalent radii but not across four-membered rings, and their means are over the atoms other than hydrogen. The mean bond length averages each kind of bond's median, and leaves out bonds to hydrogen. The formation energy is from the elements' crystals and molecules, whose runs had their own cutoff and k-meshes, with no correction. The electrons' responses are plain r²SCAN's. The spectrum is of independent electrons on a finer mesh, with the empty bands raised by HSE06's shift. The index is at 633 nm, from ε∞ in a finite field, with that spectrum's dispersion. A defect's absorption can pull a cell's index below √ε∞.", "check_against_measurements": {"summary": "Against measurements on deposited films, at their measured densities, this method's mean error, and its root-mean-square error in a change, were: Young's modulus 15% high and 31% (9 cases, and 4 with no value); index 31% high and 76% (10 cases, and 7 with no value); dielectric constant κ 4% low and 23% (13 cases, and 1 with no value). Over amorphous materials of all sorts, they were 1% high and 2% for 50 bond lengths, and 1% high and 13% for 53 coordination numbers. The index did no better than predicting no change. No formation energy or thermal conductivity was compared.", "properties": {"Young's modulus": {"bar": "missed, with an error in a change of 31%, against a bar of 22% and 143% for predicting no change", "least_change_taken_as_resolved": "37%"}, "dielectric constant κ": {"bar": "missed, with an error in a change of 23%, against a bar of 15% and 40% for predicting no change", "least_change_taken_as_resolved": "27%"}, "mean bond length": {"bar": "missed, with an error in a change of 2.7% among films, against a bar of 2% and 22% for predicting no change", "least_change_taken_as_resolved": "4%"}, "mean coordination number": {"bar": "missed, with an error in a change of 13% (15% among films), against a bar of 10% and 69% for predicting no change", "least_change_taken_as_resolved": "17%"}}, "failed": {"refractive index": "an error in a change of 76%, against a bar of 3.5% and 18% for predicting no change"}}, "atoms_in_the_cell": {"N": 30, "Si": 70}, "density_g_per_cm3": 2.268, "youngs_modulus_gpa": 133.551, "mean_coordination": 3.64, "mean_bond_length_angstrom": 2.083, "formation_energy_ev_per_atom": -0.348, "pressure_gpa": -6.411, "static_dielectric_constant": 11.339, "refractive_index": 3.381, "bulk_modulus_gpa": 68.634, "shear_modulus_gpa": 56.797, "electronic_dielectric_constant": 8.788, "hse06_gap_between_levels_at_gamma_ev": 1.361, "failures": [], "structure_from_the_learned_potential": {"cubic_cell_side_angstrom": 12.044, "positions_angstrom": {"N": [[1.444, 5.618, 1.753], [9.506, 9.515, 9.502], [7.708, 2.521, 9.592], [10.916, 4.006, 2.756], [8.355, 10.396, 2.275], [5.137, 8.595, 0.119], [7.859, 9.046, 11.673], [3.2, 6.073, 11.587], [5.192, 1.907, 1.57], [5.395, 3.187, 11.038], [2.466, 8.307, 1.088], [9.543, 11.845, 4.513], [3.558, 3.712, 1.2], [9.858, 0.999, 1.902], [9.494, 6.057, 1.57], [8.958, 11.491, 11.657], [10.123, 1.927, 11.095], [7.995, 4.616, 11.467], [6.763, 6.739, 0.78], [11.829, 7.584, 0.566], [10.38, 1.583, 6.601], [7.328, 0.798, 2.957], [11.546, 4.818, 0.068], [5.318, 10.415, 10.007], [10.627, 10.625, 7.018], [3.554, 10.916, 0.25], [9.686, 6.885, 11.018], [9.455, 0.274, 8.938], [7.617, 1.827, 0.285], [6.329, 11.304, 0.626]], "Si": [[5.862, 7.846, 1.833], [9.76, 5.273, 3.152], [0.23, 4.25, 10.596], [10.579, 6.905, 4.987], [0.454, 0.224, 9.241], [4.891, 8.905, 6.913], [10.683, 0.198, 7.698], [9.328, 1.9, 9.535], [11.885, 1.86, 10.9], [7.588, 4.355, 3.158], [1.075, 7.333, 1.686], [7.914, 5.44, 1.011], [2.553, 5.162, 10.129], [10.843, 9.343, 8.322], [5.164, 10.431, 5.105], [2.972, 10.146, 3.946], [9.457, 8.628, 11.015], [4.683, 5.027, 6.162], [5.969, 4.99, 8.169], [6.555, 0.938, 1.39], [9.223, 1.099, 0.254], [2.941, 1.69, 4.043], [5.713, 0.027, 7.004], [2.745, 7.771, 4.399], [7.154, 3.059, 11.154], [3.339, 7.813, 11.712], [4.108, 1.723, 8.066], [9.891, 3.042, 7.627], [3.078, 5.353, 1.174], [7.216, 9.418, 3.377], [0.338, 10.793, 1.575], [10.716, 4.98, 8.787], [4.543, 3.654, 9.533], [4.207, 6.603, 2.879], [10.879, 2.201, 2.97], [6.671, 10.733, 8.874], [0.984, 0.831, 0.653], [9.787, 1.489, 4.959], [11.424, 6.966, 7.501], [1.123, 2.26, 2.467], [6.274, 2.092, 6.105], [3.019, 0.468, 11.593], [2.384, 8.651, 9.701], [2.789, 0.191, 9.203], [7.004, 6.889, 9.173], [5.427, 4.879, 3.889], [2.578, 10.051, 1.493], [1.875, 6.794, 8.3], [6.633, 7.804, 11.439], [3.461, 7.036, 6.506], [10.672, 6.319, 0.303], [4.334, 2.496, 0.186], [8.771, 5.628, 10.171], [7.479, 3.198, 7.926], [8.839, 11.956, 2.922], [3.947, 10.153, 8.868], [3.871, 2.778, 6.0], [0.382, 10.283, 3.943], [7.154, 8.69, 7.55], [7.894, 10.505, 0.574], [4.322, 2.995, 2.673], [10.327, 10.451, 5.276], [11.436, 9.233, 0.031], [0.416, 9.929, 9.978], [5.118, 10.42, 11.768], [8.736, 8.624, 5.24], [0.252, 4.322, 1.633], [8.769, 11.078, 9.896], [0.448, 7.938, 3.849], [7.594, 2.149, 4.104]]}}, "structure_relaxed_by_dft": {"cubic_cell_side_angstrom": 12.044, "positions_angstrom": {"N": [[1.445, 5.614, 1.734], [9.509, 9.516, 9.513], [7.719, 2.542, 9.592], [10.919, 3.988, 2.74], [8.344, 10.393, 2.282], [5.136, 8.591, 0.119], [7.861, 9.04, 11.664], [3.204, 6.077, 11.579], [5.178, 1.873, 1.55], [5.397, 3.145, 11.023], [2.466, 8.311, 1.085], [9.519, 11.838, 4.532], [3.594, 3.714, 1.19], [9.871, 0.988, 1.918], [9.498, 6.036, 1.564], [8.962, 11.494, 11.663], [10.131, 1.936, 11.105], [7.989, 4.619, 11.454], [6.776, 6.748, 0.765], [11.826, 7.583, 0.559], [10.363, 1.59, 6.611], [7.338, 0.808, 2.96], [11.54, 4.818, 0.059], [5.33, 10.419, 10.018], [10.615, 10.632, 7.035], [3.547, 10.911, 0.252], [9.685, 6.882, 11.016], [9.465, 0.277, 8.953], [7.624, 1.824, 0.288], [6.334, 11.299, 0.627]], "Si": [[5.858, 7.83, 1.824], [9.765, 5.256, 3.145], [0.236, 4.257, 10.599], [10.592, 6.893, 4.964], [0.463, 0.231, 9.254], [4.878, 8.919, 6.919], [10.694, 0.206, 7.714], [9.335, 1.908, 9.544], [11.893, 1.864, 10.912], [7.57, 4.342, 3.131], [1.073, 7.336, 1.673], [7.91, 5.431, 0.999], [2.554, 5.158, 10.13], [10.833, 9.353, 8.325], [5.104, 10.49, 5.147], [2.959, 10.182, 3.937], [9.463, 8.622, 11.018], [4.675, 5.029, 6.162], [5.969, 4.99, 8.16], [6.552, 0.927, 1.391], [9.236, 1.101, 0.267], [2.963, 1.652, 4.017], [5.699, 0.088, 7.06], [2.768, 7.794, 4.406], [7.154, 3.053, 11.157], [3.339, 7.817, 11.713], [4.074, 1.707, 8.061], [9.88, 3.03, 7.612], [3.085, 5.348, 1.166], [7.209, 9.431, 3.376], [0.32, 10.791, 1.585], [10.708, 4.96, 8.782], [4.556, 3.632, 9.518], [4.196, 6.596, 2.87], [10.918, 2.187, 2.971], [6.679, 10.738, 8.882], [0.974, 0.832, 0.666], [9.805, 1.49, 4.945], [11.43, 6.955, 7.502], [1.156, 2.262, 2.477], [6.273, 2.124, 6.081], [2.998, 0.451, 11.594], [2.373, 8.673, 9.713], [2.78, 0.173, 9.199], [6.986, 6.896, 9.161], [5.42, 4.883, 3.889], [2.564, 10.056, 1.502], [1.867, 6.814, 8.3], [6.629, 7.805, 11.421], [3.461, 7.041, 6.519], [10.672, 6.317, 0.296], [4.323, 2.473, 0.17], [8.756, 5.639, 10.167], [7.488, 3.21, 7.925], [8.84, 11.95, 2.932], [3.949, 10.151, 8.884], [3.872, 2.785, 5.986], [0.388, 10.288, 3.964], [7.158, 8.705, 7.538], [7.895, 10.495, 0.572], [4.331, 2.974, 2.67], [10.323, 10.458, 5.285], [11.437, 9.234, 0.042], [0.403, 9.944, 9.993], [5.121, 10.422, 11.775], [8.745, 8.605, 5.232], [0.261, 4.298, 1.617], [8.763, 11.084, 9.911], [0.472, 7.939, 3.848], [7.606, 2.164, 4.104]]}}, "run_times": ["melt and quenches on learned NEPs in LAMMPS, and an anneal on PET-MAD-S 1.6, 6 runs (100 atoms): 3,555 to 4,152 s each on 4 vCPUs (AMD EPYC).", "r²SCAN+rVV10 relaxation in VASP, 6 runs (100 atoms): 498 to 1,615 s each on 16 vCPUs (AMD EPYC, Intel Xeon).", "r²SCAN response to a field in VASP, 3 runs (100 atoms): 1,474 to 1,854 s each on 16 vCPUs (AMD EPYC).", "r²SCAN response to a field in VASP (again, by damped steps, as the Born charges had missed their sum rule) (100 atoms): 4,350 s on 16 vCPUs (Intel Xeon).", "r²SCAN+rVV10 force constants in VASP, 3 runs (100 atoms): 439 to 1,104 s each on 16 vCPUs (AMD EPYC, Intel Xeon).", "r²SCAN+rVV10 elastic constants in VASP, 6 runs (100 atoms): 994 to 1,419 s each on 16 vCPUs (AMD EPYC, Intel Xeon).", "HSE06 levels in VASP, 4 runs (100 atoms): 92 to 239 s each on 16 vCPUs (AMD EPYC).", "r²SCAN optical spectrum in VASP, 4 runs (100 atoms): 494 to 1,106 s each on 16 vCPUs (AMD EPYC, Intel Xeon).", "r²SCAN response to a field in VASP, with no result: 65 s on 16 vCPUs (AMD EPYC)."]}